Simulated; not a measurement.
{"formula": "SiP2", "space_group": "Pa-3", "property": "relaxed structure and ground state", "method": {"name": "r²SCAN-L", "program": "VASP 6.6.1", "in_general": "The crystal is relaxed with density functional theory in VASP, a plane-wave PAW code, using r²SCAN-L, a meta-GGA functional that takes the density's Laplacian in place of the orbitals' kinetic energy, with spin. DFT starts from a learned potential's guess (PET-MAD or PET-OMat) where that lies near the starting structure, and from the starting structure too where the guess goes far. A few collinear magnetic orders are tried wherever a moment survives, and the relaxation keeps the starting symmetry unless such an order lowers it. All this is at 0 K, for perfectly ordered crystals, without zero-point energy, spin–orbit coupling, a Hubbard U or long-range dispersion forces. VASP gives the energies, forces and stresses, and our own optimiser moves the atoms and the cell, with the stress corrected for the finite cutoff. With moments it converges badly in VASP at these settings. In our tests on 16 small magnets a tenth of its runs failed, and only four crystals had a result after four or more hours on 16 CPUs. Four elements that it doesn't take here converged in it to energies that seem too low by over 0.1 eV per atom, and a compound could do the same.", "caveats": ["In our tests this functional took one or more elements, which it isn't run on, to energies that seem too low by over 0.1 eV per atom. A compound could do the same."]}, "structure": {"cell": {"a": 5.728}, "sites": [["Si", "4a", 0, 0, 0], ["P", "8c", 0.3913, 0.3913, 0.3913]], "relaxed_in": "r²SCAN-L", "starting_structure": "a measured one from the Crystallography Open Database", "before_relaxation": {"space_group": "Pa-3", "cell": {"a": 5.691}, "sites": [["Si", "4a", 0, 0, 0], ["P", "8c", 0.3906, 0.3906, 0.3906]]}}, "values": {"volume_Å3_per_atom": 15.66, "density_g_per_cm3": 3.18, "formation_energy_eV_per_atom": -0.095, "band_gap_eV": 0.0, "magnetic_order": "none"}, "measured": ["Measured at an unlisted temperature: a = 5.691 Å (Zeitschrift für Kristallographie 167, 1, 1984; COD 8104412). The relaxed volume is 2.0% larger. In the measured cell, the relaxed fractional coordinates put every atom within 0.01 Å of its measured place."], "notes_on_the_results": {"notes": ["Relaxed SiP₂: space group Pa-3, 12 atoms in the primitive cell, 15.66 Å³ per atom, 3.18 g/cm³", "Neighbours: Si has 6 P at 2.41 Å [SiP₆ octahedron, angles 86 to 94°]. P has 1 P at 2.16 Å and 3 Si at 2.41 Å.", "Formation energy: −0.095 eV per atom, from Si (space group Fd-3m) and black P (space group Cmce; measured enthalpies usually start from red P or else from white P, which lies higher).", "Magnetism: no moments survive from a start with parallel spins.", "Band gap (r²SCAN-L): none, as the valence and conduction bands overlap, by at least 0.57 eV. The density of states at the Fermi level, averaged over about 0.1 eV, is 0.13 per eV per atom."]}, "run_times": {"this_calculation": ["VASP, r²SCAN-L single point, 2 runs (12 atoms): 49 s (32 k-points, spin-polarised, light settings) and 1.8 min (250 k-points) on 4 vCPUs (AMD EPYC).", "The learned potential PET-OMat, finite-difference Hessian to precondition DFT's relaxation (12 atoms): 11 s on 4 vCPUs (AMD EPYC).", "VASP, r²SCAN-L relaxation (12 atoms, 108 k-points, 3 steps): 2.0 min on 4 vCPUs (AMD EPYC).", "VASP, r²SCAN-L single point with band energies (12 atoms, 250 k-points, bands at 192 k-points): 88 s on 16 vCPUs (Intel Xeon).", "Together these used 42 vCPU-minutes."]}}